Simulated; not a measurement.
{"series": "AlH2*, on the clean faces of conductors", "what_changes": "the face", "about": "These values are gathered from the members' own records, and the series may have further members that aren't given here. A pair of members is compared in the methods that have both. The methods disagree on it if two put it in opposite orders, each by more than any stated margin, and it's otherwise too close to tell if one is within that margin. Signs are counted likewise. A percentage is null where the mean size is within the margin. Agreement between methods doesn't show that they're right.", "quantities": [{"quantity": "the energy of Al(solid) + H2(g) → AlH2*, in eV", "methods_and_checks": ["Plane-wave PAW DFT. rev-vdW-DF2 made the structures and vibrations, from starts that learned potentials proposed, and r²SCAN+rVV10, optB88-vdW and RPBE are single points on those structures. optB88-vdW is close kin to rev-vdW-DF2, so their agreement shows little, and RPBE has no dispersion, so it binds large fragments too weakly. A star marks what is adsorbed. Each fragment is alone in its cell on a clean face, where a film that grows is crowded and rough. Energies are electronic, with no zero-point energy unless they say so. Against 9 binding energies of H, O and small molecules on Ru, Rh and Ir, derived from measurements, the mean absolute error was 0.33 eV (29% of the mean size) in rev-vdW-DF2, 0.49 (43%) in r²SCAN+rVV10, 0.33 (29%) in optB88-vdW and 0.29 (25%) in RPBE. In rev-vdW-DF2, all of them were too strong. RPBE's error is mostly that of NH₃ and two alkanes, which it binds too weakly or not at all. In rev-vdW-DF2, 7 differences between them of over 0.2 eV (0.61 on average) were 25% off, and 100% had the right sign. So rev-vdW-DF2 missed our pass mark (0.2 eV and 25%, with differences under 50% off and 85% right in sign). Trends between faces are barely tested. No measured case had a halogen, a precursor or a large ligand, or was on Mo or a compound. In all 26 whole reactions that were checked against tabulated enthalpies (of metal halides, carbonyls and RuO₄), all four methods put the way from the gaseous precursor to the film too far uphill, by a mean 1.6 to 1.9 eV a molecule (47% to 57% of the mean size). Their spread doesn't show this error, and how it's shared among the steps is unknown."], "members": [{"member": "Al₃Sc(111)", "note": "In DFT 1 of its 4 starts didn't stay whole, and the lowest of those became AlH* + H*, so this minimum may be a high and short-lived one, whose energy is no guide to how strongly the face binds it.", "rev-vdW-DF2": -0.49, "r²SCAN+rVV10": -0.47, "optB88-vdW": -0.6, "RPBE": -0.22}, {"member": "Al₃Ta(110)", "rev-vdW-DF2": -0.14, "r²SCAN+rVV10": -0.18, "optB88-vdW": -0.21, "RPBE": 0.06}, {"member": "Al₃Ti(110)", "rev-vdW-DF2": -0.35, "r²SCAN+rVV10": -0.4, "optB88-vdW": -0.42, "RPBE": -0.16}, {"member": "CoAl(110)", "rev-vdW-DF2": -1.68, "r²SCAN+rVV10": -1.91, "optB88-vdW": -1.7, "RPBE": -1.37}, {"member": "Cu(111)", "note": "In DFT 1 of its 4 starts didn't stay whole, and the lowest of those became AlH* + H*, so this minimum may be a high and short-lived one, whose energy is no guide to how strongly the face binds it.", "rev-vdW-DF2": -0.25, "r²SCAN+rVV10": -0.42, "optB88-vdW": -0.33, "RPBE": 0.11}, {"member": "D0₂₃-ZrAl₃(110)", "rev-vdW-DF2": -0.35, "r²SCAN+rVV10": -0.38, "optB88-vdW": -0.42, "RPBE": -0.18}, {"member": "Ir(111)", "note": "It is 0.24 eV higher in rev-vdW-DF2 in the lowest pose found with no bond past the usual limit.", "rev-vdW-DF2": -2.32, "r²SCAN+rVV10": -2.6, "optB88-vdW": -2.36, "RPBE": -1.89}, {"member": "IrAl(110)", "note": "It is 0.77 eV higher in rev-vdW-DF2 in the lowest pose found with no bond past the usual limit.", "rev-vdW-DF2": -1.94, "r²SCAN+rVV10": -2.22, "optB88-vdW": -1.94, "RPBE": -1.66}, {"member": "Mo(110)", "note": "In DFT 2 of its 5 starts didn't stay whole, and the lowest of those became Al* + 2 H*, so this minimum may be a high and short-lived one, whose energy is no guide to how strongly the face binds it.", "rev-vdW-DF2": -1.35, "r²SCAN+rVV10": -1.45, "optB88-vdW": -1.42, "RPBE": -1.07}, {"member": "NiAl(100)", "rev-vdW-DF2": -0.99, "r²SCAN+rVV10": -1.07, "optB88-vdW": -1.12, "RPBE": -0.83}, {"member": "NiAl(110)", "rev-vdW-DF2": -0.63, "r²SCAN+rVV10": -0.82, "optB88-vdW": -0.67, "RPBE": -0.36}, {"member": "Ni₂Al₃(10-11)", "rev-vdW-DF2": -0.55, "r²SCAN+rVV10": -0.57, "optB88-vdW": -0.66, "RPBE": -0.32}, {"member": "Pt(111)", "rev-vdW-DF2": -2.03, "r²SCAN+rVV10": -2.34, "optB88-vdW": -2.0, "RPBE": -1.41}, {"member": "Rh(111)", "note": "It is 0.18 eV higher in rev-vdW-DF2 in the lowest pose found with no bond past the usual limit.", "rev-vdW-DF2": -1.9, "r²SCAN+rVV10": -2.09, "optB88-vdW": -1.96, "RPBE": -1.46}, {"member": "RhAl(110)", "rev-vdW-DF2": -1.48, "r²SCAN+rVV10": -1.67, "optB88-vdW": -1.5, "RPBE": -1.17}, {"member": "Ru(0001)", "rev-vdW-DF2": -1.73, "r²SCAN+rVV10": -1.9, "optB88-vdW": -1.77, "RPBE": -1.32}, {"member": "RuAl(100)", "rev-vdW-DF2": -0.48, "r²SCAN+rVV10": -0.37, "optB88-vdW": -0.59, "RPBE": -0.29}, {"member": "RuAl(110)", "rev-vdW-DF2": -1.81, "r²SCAN+rVV10": -2.01, "optB88-vdW": -1.84, "RPBE": -1.49}, {"member": "W(110)", "note": "In DFT 1 of its 5 starts didn't stay whole, and the lowest of those became AlH* + H*, so this minimum may be a high and short-lived one, whose energy is no guide to how strongly the face binds it.", "rev-vdW-DF2": -1.55, "r²SCAN+rVV10": -1.75, "optB88-vdW": -1.6, "RPBE": -1.29}, {"member": "γ-TiAl(110)", "note": "In DFT 1 of its 4 starts didn't stay whole, and the lowest of those became AlH* + H*, so this minimum may be a high and short-lived one, whose energy is no guide to how strongly the face binds it.", "rev-vdW-DF2": -0.49, "r²SCAN+rVV10": -0.57, "optB88-vdW": -0.57, "RPBE": -0.31}, {"member": "η₂-CuAl(001)", "rev-vdW-DF2": -0.49, "r²SCAN+rVV10": -0.52, "optB88-vdW": -0.62, "RPBE": -0.18}, {"member": "θ-CuAl₂(001)", "rev-vdW-DF2": -0.33, "r²SCAN+rVV10": -0.35, "optB88-vdW": -0.42, "RPBE": -0.11}, {"member": "θ-CuAl₂(101)", "rev-vdW-DF2": -0.05, "r²SCAN+rVV10": -0.09, "optB88-vdW": -0.15, "RPBE": 0.17}], "agreement": {"margin": 0.05, "all methods but RPBE": {"on_each_member's_sign": {"agree": 22, "disagree": 0, "too_close_to_tell": 1}, "on_each_pair's_order": {"agree": 229, "disagree": 1, "too_close_to_tell": 23}}, "all methods": {"on_each_member's_sign": {"agree": 20, "disagree": 3}, "on_each_pair's_order": {"agree": 218, "disagree": 5, "too_close_to_tell": 30}}, "r²SCAN+rVV10 against rev-vdW-DF2": {"on_each_member's_sign": {"agree": 22, "disagree": 0, "too_close_to_tell": 1}, "on_each_pair's_order": {"agree": 232, "disagree": 1, "too_close_to_tell": 20}, "mean_difference": -0.12, "mean_absolute_difference_as_percent_of_the_mean_size": 13.0, "mean_absolute_difference_in_changes_between_members_as_percent_of_their_mean_size": 15.1}, "optB88-vdW against rev-vdW-DF2": {"on_each_member's_sign": {"agree": 22, "disagree": 0, "too_close_to_tell": 1}, "on_each_pair's_order": {"agree": 238, "disagree": 0, "too_close_to_tell": 15}, "mean_difference": -0.0648, "mean_absolute_difference_as_percent_of_the_mean_size": 6.6, "mean_absolute_difference_in_changes_between_members_as_percent_of_their_mean_size": 5.7}, "RPBE against rev-vdW-DF2": {"on_each_member's_sign": {"agree": 20, "disagree": 2, "too_close_to_tell": 1}, "on_each_pair's_order": {"agree": 228, "disagree": 2, "too_close_to_tell": 23}, "mean_difference": 0.288, "mean_absolute_difference_as_percent_of_the_mean_size": 28.4, "mean_absolute_difference_in_changes_between_members_as_percent_of_their_mean_size": 14.0}}}]}